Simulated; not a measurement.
{"formula": "Pd3Zn2In2", "space_group": "C2/m", "property": "relaxed structure and formation energy", "method": {"name": "r²SCAN", "program": "dft", "known_error": "On alloys and other crystals with few anions or none in our tests, it missed measured formation enthalpies by 0.05 eV per atom and volumes by 1.5% on average. Its competing phases and elements may have used any of our builds. Put on one zero, their energies agreed within 0.13 meV per atom in nine of ten, but about one magnetic run in fifty ended in another state."}, "notes": ["A learned potential took the relaxation's first steps, and DFT finished it. No distortion of lower symmetry was looked for, except any that an order of spins or orbitals brings, so the crystal may be unstable against one.", "The hull is built from a list of measured and predicted phases of these elements, in the same method. Most of those were relaxed by a learned potential and then loosely by DFT, which in a few left the potential's cell as it was.", "In our tests the cohesive energies of 22 transition metals missed by 0.4 eV per atom on average, and a compound carries its elements' errors in proportion.", "The states at the Fermi level are averaged over about 0.1 eV.", "A label such as Pd1 counts that element's sites, in the structure's order.", "The formation energy is relative to fcc Pd (ferromagnetic in r²SCAN, unlike the real metal; the moments lower that metal by about 10 meV per Pd atom), hcp Zn and tetragonal In.", "Our list of phases has no other structure of this formula, so none was compared."], "caution": "Some of these results are doubtful; see the notes after them.", "values": {"formation_energy_eV_per_atom": -0.474, "energy_above_hull_meV_per_atom": 82, "cohesive_energy_eV_per_atom": 3.34, "band_gap_eV": 0.0, "states_at_fermi_level_per_eV_per_atom": 0.32, "unenhanced_sommerfeld_coefficient_mJ_per_K2_per_mol_of_atoms": 0.75, "density_g_per_cm3": 9.76, "volume_Å3_per_atom": 16.52, "magnetic_order": "none", "dimensions_of_bonding": 3, "is_polar": false, "nearest_neighbours_Å": {"Pd–Zn": 2.58, "Pd–In": 2.73}, "neighbours": {"Pd1": "2 Zn at 2.60 Å, 6 In (2 at 2.78 and 4 at 2.81 Å) and 6 Pd at 3.22 Å", "Pd2": "4 Zn (1 at 2.58 and 3 at 2.70 Å), 4 In (1 at 2.73, 2 at 2.75 and 1 at 2.93 Å) and 4 Pd (1 at 2.97 and 3 at 3.22 Å)", "Zn": "5 Pd (1 at 2.58, 1 at 2.60 and 3 at 2.70 Å), 2 Zn at 2.66 Å and 4 In (1 at 3.02, 2 at 3.05 and 1 at 3.11 Å)", "In": "7 Pd at 2.73 to 2.93 Å and 4 Zn (1 at 3.02, 2 at 3.05 and 1 at 3.11 Å)"}, "shortest_distances_of_other_pairs_Å": {"In–In": 3.32}, "lowest_mixture_of_other_formulas": [{"formula": "Pd2In3", "space_group": "P-3m1", "share_of_atoms": 0.476, "formation_energy_eV_per_atom": -0.556, "structure_is_from": "the Materials Project"}, {"formula": "PdZn", "space_group": "P4/mmm", "share_of_atoms": 0.429, "formation_energy_eV_per_atom": -0.596, "structure_is_from": "the Materials Project"}, {"formula": "PdZn3", "space_group": "I4/mmm", "share_of_atoms": 0.095, "formation_energy_eV_per_atom": -0.376, "structure_is_from": "the Materials Project"}], "energy_above_that_mixture_meV_per_atom": 82}, "structure": {"cell": {"a": 7.781, "b": 4.531, "c": 7.762, "beta": 122.31}, "sites": [["Pd", "2a", 0, 0, 0], ["Pd", "4i", 0.1809, 0, 0.7111], ["Zn", "4i", 0.212, 0, 0.3964], ["In", "4i", 0.4161, 0, 0.1577]], "relaxed_in": "r²SCAN", "before_relaxation": {"source": "a calculated one from the Alexandria database", "space_group": "C2/m", "cell": {"a": 7.849, "b": 4.561, "c": 7.495, "beta": 111.54}, "sites": [["Pd", "2a", 0, 0, 0], ["Pd", "4i", 0.2452, 0, 0.7533], ["Zn", "4i", 0.137, 0, 0.3893], ["In", "4i", 0.392, 0, 0.1654]]}}, "notes_on_the_results": {"notes": ["The crystal's relaxation moved far from the starting structure.", "No lower state came from starting with parallel spins."]}, "run_times": {"relaxation_and_ground_state": ["The learned potential PET-MAD, first guess at the structure, which DFT may not use (7 atoms): 8 s on 4 vCPUs (AMD EPYC).", "r²SCAN single point, 5 runs (7 atoms): from 20 s (288 k-points, light settings) to 54 s (768 k-points) on 4 vCPUs (Intel Xeon), summing to 2.5 min.", "r²SCAN relaxation, 3 runs (7 atoms): from 26 s (768 k-points, 7 steps) to 39 s (320 k-points, 17 steps) on 16 vCPUs (Intel Xeon), summing to 93 s.", "r²SCAN single point with band energies (7 atoms, 360 k-points, bands at 530 k-points): 31 s on 16 vCPUs (Intel Xeon).", "Together these used 44 vCPU-minutes."]}}